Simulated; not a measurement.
{"formula": "Ba2NF", "space_group": "I4_1/amd", "property": "electric field gradients and quadrupole couplings", "method": {"name": "r²SCAN", "program": "dft", "known_error": "In our tests on 74 crystals, 83 quadrupole couplings of various elements lay typically 10% from the measured ones, and within 25% four times in five, though small ones can be far off."}, "notes": ["The gradients are for atoms at rest. Vzz is the tensor's principal value of largest size. A coupling is the size of eQVzz/h, for the isotope's tabulated quadrupole moment Q (Stone, IAEA, INDC(NDS)-0833, 2021)."], "structure": {"origin_choice": 2, "cell": {"a": 5.678, "c": 11.489}, "sites": [["Ba", "8e", 0, 0.25, 0.1055], ["N", "4a", 0, 0.75, 0.125], ["F", "4b", 0, 0.25, 0.375]], "relaxed_in": "r²SCAN", "starting_structure": "a calculated one from the Alexandria database"}, "values": {"sites": {"Ba": {"Vzz_1e21_V_per_m2": -19.3, "asymmetry": 0.61, "isotope": "137Ba", "quadrupole_coupling_size_MHz": 110, "highest_NQR_line_MHz": 58.4}, "N": {"Vzz_1e21_V_per_m2": -1.75, "asymmetry": 0.0, "Vzz_axis": "along c (towards a neighbouring Ba)", "isotope": "14N", "quadrupole_coupling_size_MHz": 0.863, "highest_NQR_line_MHz": 0.647}, "F": {"Vzz_1e21_V_per_m2": -0.173, "asymmetry": 0.0}}}, "ground_state": {"method": "r²SCAN", "program": "dft", "energy_above_hull_meV_per_atom": 42, "magnetic_order": "none"}, "notes_on_the_results": {"notes": ["By Löwdin's projections, N's p orbital along the axis of Vzz holds 1.42 electrons, and the two across it 1.38 each on average. These counts move charge from anions to cations, so they compare only between sites with like neighbours, and to about 0.03 electron. In our tests an imbalance of under 0.2 electron followed the gradient poorly.", "The remaining notes are on the crystal's structure and ground state.", "The crystal lies 42 meV per atom above another structure of this formula, one from the Materials Project in space group R-3m.", "At its size, the gap in r²SCAN is typically 20 to 40% too narrow, by our tests, and can be under half the real one."]}, "run_times": {"this_property": ["r²SCAN single point with electric field gradients (8 atoms, 200 k-points): 13 s on 4 vCPUs (Intel Xeon).", "r²SCAN single point (8 atoms, 200 k-points): 13 s on 4 vCPUs (Intel Xeon).", "Together these used 1.7 vCPU-minutes."]}}